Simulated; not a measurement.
{"formula": "CsGeBr3", "space_group": "R3m", "property": "piezoelectric response", "method": {"name": "r²SCAN+rVV10, from the Berry phases and stresses of strained cells, the Born charges and the vibrations at Γ, at 0 K, with the response to a field in r²SCAN", "program": "dft", "known_error": "In our tests of r²SCAN on three crystals like wurtzite, d₃₃ was 2 to 20% from the measured one, and a soft crystal's coefficients, or those whose electrons' and atoms' parts largely cancel, can be much further off."}, "notes": ["The coefficients are the independent ones of one domain, in Voigt's notation, with x along a and y in the plane of a and b. e is for a held strain, and d for a free crystal. Both change sign in the inverted crystal.", "The remaining notes are on the crystal's structure and ground state.", "The gap of a halide in r²SCAN+rVV10 is typically 25 to 35% too narrow, by our tests."], "values": {"largest_longitudinal_e_C_per_m2": 0.68, "largest_longitudinal_d_pC_per_N": 28.7, "largest_shear_d_pC_per_N": 27.8, "size_of_hydrostatic_d_pC_per_N": 35.2, "largest_longitudinal_g_mV_m_per_N": 224, "largest_thickness_coupling_k2_percent": 16.2, "largest_shear_thickness_coupling_k2_percent": 7.5, "largest_clamped_film_e31f_C_per_m2": 0.09, "largest_harvesting_figure_GPa": 0.07, "e_C_per_m2": {"e15": -0.35, "e22": 0.14, "e31": -0.39, "e33": -0.65}, "d_pC_per_N": {"d15": -27.7, "d22": 1.3, "d31": -3.2, "d33": -28.7}, "elastic_constants_GPa": {"C11": 29.1, "C12": 7.7, "C13": 9.6, "C33": 20.6, "C44": 12.3, "C14": 4.2}}, "structure": {"cell": {"a": 7.827, "c": 9.849}, "sites": [["Cs", "3a", 0, 0, 0], ["Ge", "3a", 0, 0, 0.4767], ["Br", "9b", 0.1606, 0.8394, 0.3423]], "relaxed_in": "r²SCAN+rVV10", "starting_structure": "a calculated one from the Materials Project"}, "ground_state": {"method": "r²SCAN+rVV10", "program": "dft", "energy_above_hull_meV_per_atom": 0, "magnetic_order": "none"}, "notes_on_the_results": {"notes": ["The longitudinal e is largest in size along (x, y, z) = (0.00, −0.57, 0.82), at −0.68 C/m². Of that, +0.17 comes from the electrons with the atoms held, and −0.85 from the atoms' shifts, to which the vibration at 160 cm⁻¹ (56% Ge and 44% Br, by kinetic energy) gives −0.48.", "A plate's most nearly longitudinal thickness vibration has a coupling k² of up to 16.2%, with the plate's normal along c. Along it, the static permittivity with the cell held is 12.0, and the stiffness against stretching is 21 GPa. A shear thickness vibration's k² is up to 7.5%, with the normal along (x, y, z) = (0.00, 0.98, 0.22). Its motion is along (x, y, z) = (0.00, −0.05, 1.00), with an e of 0.36 C/m² in size and a stiffness at zero field of 12.7 GPa. The static permittivity along that normal is 14.6.", "In a film that its substrate holds in the plane, the transverse coefficient e₃₁,f, which is the charge on its faces for a stretch in the plane, is up to 0.09 C/m² in size, with the film's normal along any direction 8° from c. With that normal, e₃₁,f is −0.09 C/m² for any stretch in the plane. Of the −0.09, +0.12 comes from the electrons with the atoms held, and −0.21 from the atoms' shifts, to which the vibration at 160 cm⁻¹ (56% Ge and 44% Br, by kinetic energy) gives −0.25. The harvesting figure e₃₁,f²/ε is up to 0.07 GPa, with the normal along (x, y, z) = (0.13, 0.00, 0.99), where the film's relative permittivity is 14.4.", "In size, the largest longitudinal d is 28.7 pC/N, along c. The largest voltage coefficient g of a plate with electrodes on its faces, which is d over the free crystal's permittivity, both along its normal, is 224 mV m/N, along c. The largest shear coefficient of any cut is 27.8 pC/N in size, with the field along a, and the shear in a plane that contains the field. The hydrostatic coefficient, which is the polarisation that an equal pressure on all sides gives, is 35.2 pC/N in size. For a field along the polar axis, in whichever sense gives the larger result, the least of the three principal strain coefficients is 3.2 pC/N, so the crystal swells in every direction."]}, "run_times": {"this_property": ["r²SCAN+rVV10 finite-difference Γ-point phonons with their ground state (5 atoms, 128 k-points): 23 s on 16 vCPUs (AMD EPYC).", "r²SCAN DFPT permittivity and Born charges with their ground state (5 atoms, 128 k-points, 686-point k-mesh for the density and further k-points of its own for the field's response): 62 s on 4 vCPUs (AMD EPYC).", "r²SCAN+rVV10 single point with Berry-phase polarisation, 5 runs (5 atoms, 6×6×6 k-mesh): 10 to 17 s each on 4 vCPUs (AMD EPYC), summing to 75 s.", "Together these used 15 vCPU-minutes."]}}